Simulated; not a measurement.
{"formula": "AgSbTe", "space_group": "C2/m", "property": "plasma frequency and Fermi velocity", "method": {"name": "r²SCAN+rVV10", "program": "The DFT code and BoltzTraP2 26.3.1", "known_error": "In our tests on 28 metals, its plasma frequencies missed the measured ones by 13% in the median and were mostly too high, most of all in the magnets Fe and FeSn, at 1.7 and 2.6 times the measured."}, "notes": ["BoltzTraP2 interpolated the bands from 914 irreducible k-points. The sums over the Fermi surface are at 300 K, without spin–orbit coupling. The plasma frequency is Drude's, unscreened. All electrons are taken to have one mean free path λ, which isn't calculated. Correlations that make electrons heavier are left out."], "values": {"plasma_frequency_eV": 2.13, "rms_fermi_velocity_1e5_m_per_s": 4.79, "resistivity_times_mean_free_path_1e-16_ohm_m2": 62.7, "lowest_plasma_frequency_eV": 1.37, "highest_plasma_frequency_eV": 3.0, "resistivity_times_mean_free_path_along_best_axis_1e-16_ohm_m2": 42.3, "resistivity_times_mean_free_path_along_worst_axis_1e-16_ohm_m2": 91.8}, "structure": {"cell": {"a": 7.79, "b": 4.579, "c": 9.373, "beta": 89.98}, "sites": [["Ag", "4i", 0.1852, 0, 0.0618], ["Sb", "4i", 0.1776, 0, 0.5801], ["Te", "4i", 0.4301, 0, 0.8048]], "relaxed_in": "r²SCAN+rVV10", "starting_structure": "a calculated one from the Alexandria database"}, "ground_state": {"method": "r²SCAN+rVV10", "program": "dft", "energy_above_hull_meV_per_atom": 50, "magnetic_order": "none"}, "notes_on_the_results": {"notes": ["The plasma frequency is 3.00 eV at 11° from [101], 1.67 along b and 1.37 at 22° from [10−1], with a root mean square of 2.13. On their own k-mesh, these sums have 0.21 states per eV and atom at the Fermi level.", "The resistivity times λ is 42.3 × 10⁻¹⁶ Ω m² at 17° from [101], 75.1 along b and 91.8 at 23° from the normal to the bc plane, with a harmonic mean of 62.7."]}, "run_times": {"this_property": ["r²SCAN+rVV10 single point with band energies, 5 runs (6 atoms, 288 k-points): from 10 s (bands at 124 k-points) to 20 s (bands at 914 k-points) on 16 vCPUs (AMD EPYC), summing to 75 s.", "BoltzTraP2, band interpolation and Boltzmann transport, 3 runs (6 atoms, 3 bands): from 4 s (124 irreducible k-points) to 5 s (914 irreducible k-points) on 4 vCPUs (AMD EPYC), summing to 14 s.", "Together these used 21 vCPU-minutes."]}}